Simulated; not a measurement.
{"formula": "LiEuLuS3", "space_group": "C2/m", "property": "Mössbauer parameters", "of": {"nucleus": "151Eu"}, "method": {"name": "r²SCAN", "program": "dft", "known_error": "In our tests its isomer shifts missed 26 measured ones by 1.3 mm/s on average, of a range of 14."}, "notes": ["The parameters are for atoms at rest. Velocities are for the γ ray of 21.54 keV. The coupling is eQVzz, for the ground level's tabulated quadrupole moment Q of +903 mb (Stone, IAEA, INDC(NDS)-0833, 2021).", "The isomer shift is against EuF₃, from the density at the nucleus by a straight line that is fitted to the measured shifts of 26 sites. It spreads the shifts of Eu(II) about half as widely again as they are measured. For Eu(III) it has held only in oxides and a fluoride. Beside Cl and Br, r²SCAN left that ion partly divalent, and its shift 4 mm/s too low. We haven't compared this nucleus's calculated couplings with measured ones.", "Spin–orbit coupling is left out, which can move the gradients at and beside Eu and Lu. In our tests it moved some heavy elements' by next to nothing, and Bi's in Bi₂Se₃ by over half.", "The gradients are those of the magnetic state, whose order, uneven filling of the orbitals or slight distortion can give a site a gradient or an asymmetry that the structure's symmetry forbids.", "In a metal, Eu that is really trivalent or of intermediate valence can come out too nearly divalent, with a shift that is several mm/s too low.", "The remaining notes are on the crystal's structure and ground state.", "r²SCAN can make the volume of a compound of divalent Eu 5% too small.", "r²SCAN can choose the wrong magnetic order in a metal."], "caution": "The crystal's structure or ground state is in some doubt; see the notes after the results.", "structure": {"cell": {"a": 16.602, "b": 3.868, "c": 8.144, "beta": 104.18}, "sites": [["Li", "4i", 0.0025, 0, 0.6991], ["Eu", "4i", 0.3648, 0, 0.934], ["Lu", "4i", 0.3342, 0, 0.4127], ["S", "2a", 0, 0, 0], ["S", "2d", 0, 0.5, 0.5], ["S", "4i", 0.1681, 0, 0.3582], ["S", "4i", 0.1749, 0, 0.8149]], "relaxed_in": "r²SCAN", "starting_structure": "a calculated one from the Open Quantum Materials Database"}, "values": {"sites": {"Eu": {"isomer_shift_mm_per_s": -11.5, "quadrupole_coupling_mm_per_s": 7.62, "Vzz_1e21_V_per_m2": 6.06, "asymmetry": 0.14, "Vzz_axis": "along c"}}}, "ground_state": {"method": "r²SCAN", "program": "dft", "energy_above_hull_meV_per_atom": 11, "magnetic_order": "antiferromagnetic", "kind_of_order_is_decided_in_this_method": false}, "notes_on_the_results": {"notes": ["No hyperfine field is given, since in our tests at Eu and Gd its contact part was 3 to 8 times the whole measured field.", "The remaining notes are on the crystal's structure and ground state.", "The magnetic order is undecided, since the lowest states are too close to rank with confidence.", "r²SCAN puts europium's filled 4f states too high, which often closes a gap. In that functional the crystal's electrons nearly fill whole bands, so the real one may well be a semiconductor."]}, "run_times": {"this_property": ["r²SCAN single point with electric field gradients, 2 runs (24 atoms, spin-polarised): 1.7 min (225 k-points) and 2.0 min (400 k-points) on 16 vCPUs (Intel Xeon)."]}}